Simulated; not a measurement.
{"formula": "CuVTe2", "space_group": "P2_1/m", "property": "Bader charges", "method": {"name": "r²SCAN, with Bader's analysis of the density", "program": "our DFT code", "known_error": "In our tests on over 100 crystals, our DFT code's and VASP's mean charges of an element differed by 0.01 e in the median, and by about 0.3 e at most, in perchlorates, where our DFT code's match a calculation with all the electrons."}, "notes": ["Sites are numbered by element in the order of the structure's list, and are given only where an element's atoms differ by 0.05 e or more.", "A Bader charge is not an oxidation state: in a salt it's usually smaller, and in an alloy it also counts how the atoms share the space.", "Our own script averages the atoms' charges, and gives any maximum of the density on a bond between two like atoms of a non-metal or metalloid to those atoms.", "Electrons between the atoms, as in an electride, count as an atom's unless the density has a maximum there.", "The values leave out spin–orbit coupling.", "The remaining notes are on the crystal's structure and ground state.", "r²SCAN can give a metal moments that are too large, or that the real one lacks, and can choose the wrong order."], "caution": "The crystal's structure or ground state is in some doubt; see the notes after the results.", "structure": {"cell": {"a": 6.804, "b": 4.039, "c": 7.08, "beta": 108.71}, "sites": [["Cu", "2e", 0.1029, 0.25, 0.095], ["V", "2e", 0.299, 0.25, 0.5043], ["Te", "2e", 0.5067, 0.25, 0.2398], ["Te", "2e", 0.9904, 0.25, 0.7078]], "relaxed_in": "r²SCAN", "starting_structure": "a calculated one from the Alexandria database"}, "values": {"mean_charges_e": {"Cu": 0.16, "V": 1.14, "Te": -0.65}, "charges_of_unlike_sites_e": {"Te1": -0.7, "Te2": -0.6}, "mean_basin_volumes_Å3": {"Cu": 14.8, "V": 12.2, "Te": 32.6}}, "ground_state": {"method": "r²SCAN", "program": "our DFT code", "energy_above_hull_meV_per_atom": 6, "magnetic_order": "ferromagnetic", "kind_of_order_is_decided_in_this_method": false}, "notes_on_the_results": {"notes": ["The remaining notes are on the crystal's structure and ground state.", "The magnetic order is undecided, since the lowest states are too close to rank with confidence.", "Spin–orbit coupling takes the ground state's density of states at the Fermi level from 0.14 to 0.19 per eV per atom."]}, "run_times": {"this_property": ["Our DFT code, r²SCAN single point with Bader charges (8 atoms, 480 k-points, spin-polarised): 39 s on 16 vCPUs (AMD EPYC)."]}}